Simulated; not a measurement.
{"formula": "Li3GaP2", "space_group": "Ibam", "property": "orbital make-up of the electronic states", "method": {"name": "r²SCAN, with Löwdin's projections of the states", "program": "our DFT code", "known_error": "In our tests on 61 crystals, our DFT code and VASP agreed within 0.05 eV on a centre and 1 point on a share nine times in ten, but another choice of orbitals often changes a share by 10 to 60% of itself, and typically moves a centre by 0.1 eV, or by 0.3 for an early metal's d and 0.7 for a metal's p."}, "notes": ["Our DFT code projects the states on free atoms' orbitals, made orthogonal by Löwdin's method, and our own script averages over energy, so counts and shares are approximate.", "A shell's centre is the mean energy of the middle 80% of its filled states, over all its element's atoms, and its marks are the means around their 10% and 90% points. Its count includes its share of the bonds, so a formally empty shell has one too.", "Energies are from the valence-band top, and states are counted down to −17 eV. A shell may have gaps between its marks, so its centre is a mean and needn't be a level. Weight in a distant band can pull a mark far out, and the centre too.", "The shares of the highest filled and the lowest empty state are means over any states that are degenerate with them. Those within 0.3 eV can differ, since a flatter band nearby can outweigh that state.", "The rest of the states lies in shells that aren't named, such as most elements' outer s, or in no orbital, as between the atoms. Most metals' empty p shells aren't projected on, so their neighbours' counts and shares take in part of that weight."], "values": {"filled_shells": {"Ga 4s": {"electrons_per_atom": 1.0, "centre_eV": -7.29, "lower_mark_eV": -11.7, "upper_mark_eV": -4.2}, "Ga 4p": {"electrons_per_atom": 2.0, "centre_eV": null, "lower_mark_eV": null, "upper_mark_eV": -1.7}, "P 3p": {"electrons_per_atom": 4.3, "centre_eV": -2.09, "lower_mark_eV": -4.8, "upper_mark_eV": -0.6}}, "shares_within_0.3_eV_of_the_valence_band_top_percent": {"P 3p": 93, "Ga 4p": 3, "the rest": 4}, "shares_within_0.3_eV_of_the_conduction_band_bottom_percent": {"Ga 4s": 37, "P 3p": 32, "Ga 4p": 2, "the rest": 28}, "shares_of_the_highest_filled_state_percent": {"P 3p": 96, "the rest": 3}, "shares_of_the_lowest_empty_state_percent": {"Ga 4s": 39, "P 3p": 34, "the rest": 27}}, "structure": {"cell": {"a": 5.299, "b": 12.513, "c": 5.958}, "sites": [["Li", "4a", 0, 0, 0.25], ["Li", "8j", 0.2368, 0.1828, 0], ["Ga", "4b", 0.5, 0, 0.25], ["P", "8j", 0.2313, 0.3849, 0]], "relaxed_in": "r²SCAN", "starting_structure": "a calculated one, made by putting other elements into a structure from the Materials Project or the Crystallography Open Database and relaxing it with the learned potential PET-OMat"}, "ground_state": {"method": "r²SCAN", "program": "our DFT code", "energy_above_hull_meV_per_atom": 78, "magnetic_order": "none"}, "notes_on_the_results": {"notes": ["Part of Ga 4p lies far down, among the s bands, which pull its lower mark down to −10.2 eV, and can pull its centre too, which comes out at −5.21 eV, so neither is given as a value.", "The remaining notes are on the crystal's structure and ground state.", "The crystal lies 78 meV per atom above another structure of this formula, one from our own calculations in space group Cmce.", "At its size, the gap in r²SCAN is typically 20 to 40% too narrow, by our tests, and can be under half the real one."]}, "run_times": {"this_property": ["Our DFT code, r²SCAN single point with density of states (12 atoms, 6×6×6 k-mesh, 12×12×12 k-mesh for the density of states): 26 s on 16 vCPUs (Intel Xeon)."]}}